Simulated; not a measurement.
{"formula": "CaRu2CP", "space_group": "Cmcm", "property": "Mössbauer parameters", "of": {"nucleus": "99Ru"}, "method": {"name": "r²SCAN", "program": "dft", "known_error": "In our tests its isomer shifts missed 11 measured ones by 0.06 mm/s on average, of a range of 1.9."}, "notes": ["The parameters are for atoms at rest. Velocities are for the γ ray of 89.4 keV. The coupling is eQVzz, for the excited level's tabulated quadrupole moment Q of +231 mb (Stone, IAEA, INDC(NDS)-0833, 2021).", "The isomer shift is against Ru metal, from the density at the nucleus by a straight line that is fitted to the measured shifts of 11 sites. Four of those are complex ions, which we calculated in salts of our own choice. We haven't compared this nucleus's calculated couplings with measured ones.", "Where the asymmetry is near 1, the signs and Vzz's axis say little."], "values": {"sites": {"Ru": {"isomer_shift_mm_per_s": -0.25, "quadrupole_coupling_mm_per_s": -0.58, "Vzz_1e21_V_per_m2": -7.47, "asymmetry": 0.89, "Vzz_axis": "at 78° to its shortest bond (to C)"}}}, "structure": {"cell": {"a": 3.81, "b": 10.883, "c": 7.071}, "sites": [["Ca", "4c", 0, 0.457, 0.25], ["Ru", "8f", 0, 0.1656, 0.0532], ["C", "4a", 0, 0, 0], ["P", "4c", 0, 0.7315, 0.25]], "relaxed_in": "r²SCAN", "starting_structure": "a calculated one, made by putting other elements into a structure from the Materials Project or the Crystallography Open Database and relaxing it with the learned potential PET-OMat"}, "ground_state": {"method": "r²SCAN", "program": "dft", "energy_above_hull_meV_per_atom": 28, "magnetic_order": "none"}, "notes_on_the_results": {"notes": ["By Löwdin's projections, Ru's d orbitals hold 7.31 electrons, and dxy + dx²−y² − (dxz + dyz)/2 − dz² is −0.13, with z along the axis of Vzz. These counts move charge from anions to cations, so they compare only between sites with like neighbours, and to about 0.03 electron. A positive imbalance makes Vzz more positive, but uneven p orbitals, which aren't counted, often outweigh it."]}, "run_times": {"this_property": ["r²SCAN single point with electric field gradients, 2 runs (10 atoms): 9 s (1,344 k-points) and 15 s (2,688 k-points) on 16 vCPUs (AMD EPYC).", "r²SCAN single point (10 atoms, 600 k-points): 20 s on 4 vCPUs (AMD EPYC).", "Together these used 7.7 vCPU-minutes."]}}